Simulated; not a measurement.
{"material": "amorphous Mo₆₀Y₂₄Ti₁₆", "nominal_atomic_percent": {"Mo": 60.0, "Ti": 16.0, "Y": 24.0}, "how_its_cells_were_made": "The learned potential PET-MAD-S 1.6 cooled 6 melts of about 100 atoms (starting temperature 1700 to 2100 K) at 13 to 16 K/ps, with its pressure corrected to DFT's, to 45% of their starting temperature, and then to 300 K in a few ps. VASP, in r²SCAN at one k-point, without spin, then relaxed each glass's atoms and volume at 0 K. So fast a quench leaves more disorder than a real glass has, and the composition may really crystallise or unmix.", "cell": "Number 6 of 6. One cell's values scatter about the glass's.", "atoms_in_the_cell": {"Mo": 60, "Ti": 16, "Y": 24}, "structure": {"method": "A learned potential's quench, relaxed in r²SCAN by VASP.", "cubic_cell_side_angstrom": 12.532, "positions_angstrom": {"Mo": [[5.44, 10.73, 10.44], [3.66, 4.42, 7.63], [8.07, 4.24, 11.67], [5.37, 8.21, 11.23], [1.04, 9.71, 7.67], [3.79, 9.84, 6.12], [4.99, 0.22, 3.24], [3.38, 10.57, 3.81], [2.31, 3.54, 3.24], [9.97, 0.84, 3.42], [2.03, 8.85, 1.96], [3.07, 1.53, 11.84], [8.72, 9.24, 5.52], [8.36, 11.43, 7.31], [1.06, 2.15, 1.32], [6.16, 5.85, 4.03], [9.91, 0.59, 9.8], [10.56, 7.31, 5.14], [6.0, 4.35, 6.37], [3.9, 3.79, 10.02], [4.0, 0.08, 5.72], [9.15, 11.6, 4.89], [5.14, 1.05, 10.06], [2.15, 2.08, 9.4], [5.38, 6.27, 8.85], [0.82, 10.71, 3.24], [11.97, 2.18, 8.94], [12.05, 12.43, 4.72], [0.6, 7.14, 8.88], [7.33, 2.17, 1.65], [6.41, 7.26, 1.52], [7.51, 6.71, 11.62], [7.59, 1.18, 8.49], [4.09, 2.58, 5.14], [8.48, 7.18, 3.41], [0.07, 4.65, 1.62], [1.35, 4.6, 8.78], [5.68, 3.35, 3.36], [8.05, 3.54, 7.35], [7.85, 1.75, 11.45], [1.16, 9.63, 10.02], [3.56, 5.22, 4.87], [4.67, 1.89, 7.73], [12.38, 0.22, 2.0], [7.71, 11.8, 10.11], [1.88, 6.12, 2.62], [11.11, 7.99, 7.4], [7.79, 5.45, 9.24], [3.94, 2.01, 1.85], [5.31, 5.51, 11.64], [4.85, 7.07, 6.27], [3.05, 11.75, 11.05], [7.89, 9.57, 2.95], [1.53, 11.42, 5.85], [6.13, 8.49, 4.38], [2.16, 0.79, 3.7], [1.24, 5.32, 5.83], [3.62, 7.21, 0.57], [2.51, 6.9, 7.25], [2.96, 9.28, 11.81]], "Ti": [[7.25, 4.82, 1.55], [7.67, 12.29, 2.69], [0.13, 12.37, 8.15], [11.32, 10.36, 6.14], [4.44, 5.16, 1.96], [6.41, 3.39, 9.6], [2.54, 11.9, 1.25], [2.94, 12.13, 8.31], [11.78, 6.03, 3.45], [6.2, 11.03, 4.8], [2.96, 6.54, 10.15], [5.69, 11.78, 7.72], [6.27, 9.24, 6.93], [3.89, 7.64, 3.51], [5.49, 3.05, 12.41], [9.39, 3.11, 9.58]], "Y": [[8.03, 6.57, 6.55], [0.01, 10.16, 0.15], [9.91, 6.46, 1.0], [5.13, 9.85, 1.52], [3.83, 9.08, 8.81], [10.75, 9.58, 2.96], [5.8, 12.53, 0.21], [12.07, 2.88, 4.05], [11.11, 4.88, 7.27], [10.24, 1.38, 6.71], [1.53, 2.17, 6.52], [0.61, 7.06, 12.25], [8.18, 9.46, 12.38], [8.86, 4.21, 4.21], [10.72, 10.25, 9.48], [9.68, 12.22, 0.41], [10.22, 2.87, 1.16], [1.04, 8.25, 4.96], [7.72, 8.75, 9.17], [2.51, 4.31, 12.44], [10.3, 6.79, 10.16], [7.02, 1.38, 5.37], [0.19, 0.48, 11.31], [12.04, 3.9, 11.11]]}}, "density": {"method": "The volume that VASP's r²SCAN gave after the learned potential's quench.", "known_error": "Against 31 measured amorphous metals it was 3% high on average, and its root-mean-square error in a change was 9%.", "g_per_cm3": 7.3}, "resistivity": {"method": "Calculated by the Kubo–Greenwood formula, in r²SCAN without spin, by our plane-wave PAW DFT code, at 500 eV on a shifted 3×3×3 mesh. The formula's delta function is broadened to a half-width of 0.1 eV at 1/e of its height. The conductivity is averaged over the axes. The structure is VASP's relaxed one, with no thermal motion, so the temperature enters only by the Fermi function. Spin–orbit coupling, localisation beyond the cell, and a real sample's impurities, voids and surfaces are left out.", "known_error": "It narrowly missed our bar on 93 measured amorphous metals with under 40% of Mn, Fe and Co. It was about 10% low on average, and the root-mean-square error of the logarithm was 26% (32% among films), against 53% for one constant. By a split made afterwards, the 71 that are based on transition metals give 21% against 28%, with 83% of clearly different pairs in the right order, where our bar is 85%. All ten that measure over 300 µΩ cm came out at 0.4 to 0.7 of that. Only one of the 93 held nitrogen, and none was a boride or phosphide of an early transition metal.", "at_300_k_microohm_cm": 137.0, "at_other_broadenings_microohm_cm": {"0.05 eV": 138.0, "0.2 eV": 138.0, "0.4 eV": 136.0}, "notes_on_the_results": {"cautions": ["Among the checked alloys that were calculated at 100 to 200 µΩ cm, one constant did as well as this method (22%), so a small difference from another such alloy may not be real."]}}, "density_of_states": {"method": "Our sums over the same levels, in r²SCAN without spin, by our plane-wave PAW DFT code, each broadened by exp(−x²/s²) with s = 0.15 eV, and counting both spins.", "known_error": "It wasn't checked against measurements. A measured Sommerfeld coefficient is larger than the bare one, by the electrons' coupling to vibrations and spins.", "at_the_fermi_level_per_ev_and_atom": 0.96}, "run_times": ["r²SCAN ground state and Kubo–Greenwood sums in our DFT code (100 atoms): 437 s on 16 vCPUs (AMD EPYC)."]}